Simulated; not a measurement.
{"formula": "C20H14N2", "space_group": "P-1", "property": "orbital make-up of the electronic states", "method": {"name": "r²SCAN+rVV10, with Löwdin's projections of the states", "program": "our DFT code", "known_error": "In our tests on 61 crystals, our DFT code and VASP agreed within 0.05 eV on a centre and 1 point on a share nine times in ten, but another choice of orbitals often changes a share by 10 to 60% of itself, and typically moves a centre by 0.1 eV, or by 0.3 for an early metal's d and 0.7 for a metal's p."}, "notes": ["Our DFT code projects the states on free atoms' orbitals, made orthogonal by Löwdin's method, and our own script averages over energy, so counts and shares are approximate.", "A shell's centre is the mean energy of the middle 80% of its filled states, over all its element's atoms, and its marks are the means around their 10% and 90% points. Its count includes its share of the bonds, so a formally empty shell has one too.", "What a shell has below the lowest energy that is counted, as in the 2s bands of N, O and F, is left out, so its count can be short.", "Energies are from the valence-band top, and states are counted down to −12 eV. A shell may have gaps between its marks, so its centre is a mean and needn't be a level. Weight in a distant band can pull a mark far out, and the centre too.", "The shares of the highest filled and the lowest empty state are means over any states that are degenerate with them. Those within 0.3 eV can differ, since a flatter band nearby can outweigh that state.", "The rest of the states lies in shells that aren't named, such as most elements' outer s, or in no orbital, as between the atoms.", "The remaining notes are on the crystal's structure and ground state.", "In a crystal of molecules, the gap in r²SCAN+rVV10 was typically 35 to 45% narrower than by G₀W₀ in our tests."], "structure": {"cell": {"a": 6.265, "b": 7.34, "c": 8.389, "alpha": 79.94, "beta": 73.38, "gamma": 73.48}, "sites": [["C", "2i", 0.0118, 0.0813, 0.0348], ["C", "2i", 0.1394, 0.6619, 0.7885], ["C", "2i", 0.1706, 0.8125, 0.8514], ["C", "2i", 0.2184, 0.1372, 0.9909], ["C", "2i", 0.2332, 0.289, 0.0613], ["C", "2i", 0.2569, 0.6643, 0.3], ["C", "2i", 0.287, 0.0664, 0.4622], ["C", "2i", 0.3354, 0.763, 0.3577], ["C", "2i", 0.3649, 0.183, 0.5335], ["C", "2i", 0.4203, 0.8817, 0.4279], ["H", "2i", 0.1209, 0.1172, 0.4336], ["H", "2i", 0.1806, 0.5767, 0.2526], ["H", "2i", 0.2816, 0.5789, 0.7009], ["H", "2i", 0.26, 0.3251, 0.5595], ["H", "2i", 0.3367, 0.8456, 0.8086], ["H", "2i", 0.3685, 0.0651, 0.9027], ["H", "2i", 0.3936, 0.333, 0.0264], ["N", "2i", 0.059, 0.3893, 0.1706]], "relaxed_in": "r²SCAN+rVV10", "starting_structure": "a measured one from the Crystallography Open Database"}, "values": {"filled_shells": {"C 2p": {"electrons_per_atom": 2.8, "centre_eV": -4.42, "lower_mark_eV": -9.4, "upper_mark_eV": -0.9}, "H 1s": {"electrons_per_atom": 0.7, "centre_eV": -5.98, "lower_mark_eV": -9.7, "upper_mark_eV": -3.1}, "N 2p": {"electrons_per_atom": 3.6, "centre_eV": -3.37, "lower_mark_eV": -9.3, "upper_mark_eV": -0.7}}, "shares_within_0.3_eV_of_the_valence_band_top_percent": {"C 2p": 99, "N 2p": 1, "the rest": 1}, "shares_within_0.3_eV_of_the_conduction_band_bottom_percent": {"C 2p": 71, "N 2p": 25, "the rest": 4}, "shares_of_the_highest_filled_state_percent": {"C 2p": 99, "N 2p": 1, "the rest": 1}, "shares_of_the_lowest_empty_state_percent": {"C 2p": 72, "N 2p": 24, "the rest": 4}}, "ground_state": {"method": "r²SCAN+rVV10", "program": "our DFT code", "energy_above_hull_meV_per_atom": 304, "magnetic_order": "none"}, "notes_on_the_results": {"notes": ["The remaining notes are on the crystal's structure and ground state.", "Its volume ends 7% smaller than in the measured structure from which it began. The calculation leaves out thermal and zero-point expansion."]}, "run_times": {"this_property": ["Our DFT code, r²SCAN+rVV10 single point with density of states (36 atoms, 80 k-points, 560-point k-mesh for the density of states): 59 s on 16 vCPUs (AMD EPYC)."]}}